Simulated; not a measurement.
{"formula": "Cu2ZnSiS4", "space_group": "Pmn2_1", "property": "relaxed structure and ground state", "method": {"name": "LAK", "program": "VASP 6.6.1", "in_general": "The crystal is relaxed with density functional theory in VASP, a plane-wave PAW code, using LAK, a meta-GGA functional, with spin. DFT starts from a learned potential's guess (PET-MAD or PET-OMat) where that lies near the starting structure, and from the starting structure too where the guess goes far. A few collinear magnetic orders are tried wherever a moment survives, and the relaxation keeps the starting symmetry unless such an order lowers it. All this is at 0 K, for perfectly ordered crystals, without zero-point energy, spin–orbit coupling, a Hubbard U or long-range dispersion forces. VASP gives the energies, forces and stresses, and our own optimiser moves the atoms and the cell, with the stress corrected for the finite cutoff."}, "structure": {"cell": {"a": 7.407, "b": 6.53, "c": 6.199}, "sites": [["Cu", "4b", 0.2486, 0.169, 0], ["Zn", "2a", 0, 0.3496, 0.4934], ["Si", "2a", 0, 0.6695, 0.992], ["S", "2a", 0, 0.3604, 0.8765], ["S", "2a", 0, 0.6782, 0.3383], ["S", "4b", 0.2349, 0.83, 0.8753]], "relaxed_in": "LAK", "starting_structure": "a measured one from the Crystallography Open Database", "before_relaxation": {"space_group": "Pmn2_1", "cell": {"a": 7.437, "b": 6.4, "c": 6.139}, "sites": [["Cu", "4b", 0.2474, 0.1743, 0], ["Zn", "2a", 0, 0.3475, 0.496], ["Si", "2a", 0, 0.6743, 0.9921], ["S", "2a", 0, 0.3611, 0.874], ["S", "2a", 0, 0.6784, 0.3411], ["S", "4b", 0.2373, 0.8276, 0.8783]]}}, "values": {"volume_Å3_per_atom": 18.74, "density_g_per_cm3": 3.86, "formation_energy_eV_per_atom": -0.724, "band_gap_eV": 1.89, "least_direct_gap_eV": 1.89, "magnetic_order": "none"}, "measured": ["Measured at an unlisted temperature: a = 7.437 Å, b = 6.400 Å and c = 6.139 Å (Rosmus and Aitken, Acta Crystallographica E, 2011; COD 2229829). The relaxed volume is 2.6% larger. In the measured cell, the relaxed fractional coordinates put every atom within 0.04 Å of its measured place."], "notes_on_the_results": {"notes": ["Relaxed Cu₂ZnSiS₄: space group Pmn2_1, 16 atoms in the primitive cell, 18.74 Å³ per atom, 3.86 g/cm³", "Neighbours: Cu has 4 S (1 at 2.33, 1 at 2.34 and 2 at 2.35 Å) [CuS₄ tetrahedron, angles 105 to 113°]. Zn has 4 S (1 at 2.35, 1 at 2.38 and 2 at 2.40 Å) [ZnS₄ tetrahedron]. Si has 4 S (1 at 2.14, 1 at 2.15 and 2 at 2.16 Å) [SiS₄ tetrahedron]. S1 has 1 Si at 2.14 Å, 2 Cu at 2.35 Å and 1 Zn at 2.38 Å. S2 has 1 Si at 2.15 Å, 2 Cu at 2.34 Å and 1 Zn at 2.35 Å. S3 has 1 Si at 2.16 Å, 2 Cu at 2.33 and 2.35 Å and 1 Zn at 2.40 Å. The shortest Cu–Zn distance is 3.65 Å, Cu–Cu 3.68 Å, Zn–Si 3.71 Å and Cu–Si 3.73 Å.", "Formation energy: −0.724 eV per atom, from fcc Cu (space group Fm-3m), hcp Zn (space group P6_3/mmc), Si (space group Fd-3m) and orthorhombic S₈ (space group Fddd).", "Magnetism: no moments survive from a start with parallel spins.", "Band gap (LAK): 1.89 eV, direct, at Γ."]}, "run_times": {"this_calculation": ["VASP, LAK single point, 2 runs (16 atoms): 3.2 min (3×3×3 k-mesh, spin-polarised, light settings) and 3.5 min (72 k-points) on 4 vCPUs (AMD EPYC).", "The learned potential PET-OMat, finite-difference Hessian to precondition DFT's relaxation (16 atoms): 9 s on 4 vCPUs (Intel Xeon).", "VASP, LAK relaxation (16 atoms, 3×3×3 k-mesh, 6 steps): 5.1 min on 16 vCPUs (AMD EPYC).", "VASP, LAK single point with band energies (16 atoms, 36 k-points, bands at 76 k-points): 9.0 min on 16 vCPUs (AMD EPYC).", "Together these used 4.2 vCPU-hours."]}}